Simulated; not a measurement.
{"formula": "MgS", "space_group": "R3m", "property": "effective masses", "method": {"name": "r²SCAN without spin–orbit coupling or phonons, as the bare bands' conductivity masses, averaged over each edge's carriers at 300 K", "program": "The DFT code and BoltzTraP2 26.3.1", "known_error": "In our tests against HSE06 with spin–orbit coupling, r²SCAN's mean masses were 8% off for the electrons of 12 semiconductors and 13% off for the holes of nine, which were mostly too light."}, "notes": ["A carrier's mass is the harmonic mean over directions.", "The distance to the next band is the least at one k-point, among the states within 0.1 eV of the edge.", "The remaining notes are on the crystal's structure and ground state.", "The gap in r²SCAN is typically 20 to 30% too narrow, by our tests."], "structure": {"cell": {"a": 4.011, "c": 58.633}, "sites": [["Mg", "3a", 0, 0, 0], ["Mg", "3a", 0, 0, 0.111], ["Mg", "3a", 0, 0, 0.222], ["Mg", "3a", 0, 0, 0.389], ["Mg", "3a", 0, 0, 0.611], ["Mg", "3a", 0, 0, 0.8334], ["S", "3a", 0, 0, 0.0419], ["S", "3a", 0, 0, 0.1529], ["S", "3a", 0, 0, 0.2639], ["S", "3a", 0, 0, 0.4308], ["S", "3a", 0, 0, 0.6529], ["S", "3a", 0, 0, 0.8751]], "relaxed_in": "r²SCAN", "starting_structure": "a calculated one from the Alexandria database"}, "values": {"electron_mass_mₑ": 0.29, "electron_masses_by_direction_mₑ": {"in the ab plane": 0.29, "along c": 0.28}, "electron_density_of_states_mass_mₑ": 0.28, "effective_density_of_conduction_states_at_300_K_per_cm3": 3.7e+18, "conduction_bottom_at": "Γ", "distance_to_the_next_conduction_band_eV": 0.56, "hole_mass_mₑ": 2.4, "hole_masses_by_direction_mₑ": {"in the ab plane": 3.1, "along c": 1.7}, "hole_density_of_states_mass_mₑ": 3.5, "effective_density_of_valence_states_at_300_K_per_cm3": 1.6e+20, "valence_top_at": "Γ", "distance_to_the_next_valence_band_eV": 0.0}, "ground_state": {"method": "r²SCAN", "program": "dft", "energy_above_hull_meV_per_atom": 29, "magnetic_order": "none"}, "notes_on_the_results": {"notes": ["The remaining notes are on the crystal's structure and ground state.", "The crystal lies 29 meV per atom above another structure of this formula, a measured one (COD 9008672) in space group Fm-3m."]}, "run_times": {"this_property": ["r²SCAN single point with band energies, 2 runs (12 atoms, 49 k-points): 18 s (bands at 28 k-points) and 23 s (bands at 55 k-points) on 4 vCPUs (AMD EPYC).", "r²SCAN single point with band energies, 4 runs (12 atoms, 49 k-points): from 9 s (bands at 108 k-points) to 18 s (bands at 320 k-points) on 16 vCPUs (AMD EPYC), summing to 54 s.", "BoltzTraP2, band interpolation and Boltzmann transport (12 atoms, 16 bands, 338 irreducible k-points): 20 s on 4 vCPUs (AMD EPYC).", "Together these used 18 vCPU-minutes."]}}